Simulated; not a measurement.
{"formula": "Cs4CdNi3F12", "space_group": "R-3m", "property": "phonon spectrum", "method": {"name": "harmonic phonons by finite displacements in r²SCAN+U", "program": "The DFT code for the forces and phonopy 4.13 for the interpolation, with our own scripts for the force constants and sums", "known_error": "In our tests of r²SCAN on magnetic insulators, mostly with a U, the highest optical frequency at Γ, without any longitudinal shift, was typically 1% from the measured one and at worst 35% (17 crystals), and the entropy, which lacks the spins' part, up to 22% too low (4)."}, "notes": ["The force constants are from frozen waves at 6 distinct wavevectors, on a superlattice that is at least 12 Å across.", "Its magnetic state has less symmetry than its space group, as has any distortion that comes with it, which can split modes, and where it makes two kinds of one named point, the softer is listed.", "The LO–TO splitting is from Born charges and ε∞ found by perturbation theory with PBEsol+U, on the crystal as relaxed in PBEsol+U, with a U of 6.2 eV on Ni, so the longitudinal modes and the highest frequency are less sure than the rest.", "The sums over the modes are given whether or not the crystal survives to each temperature, and leave out anharmonicity, thermal expansion and the spins' part.", "An instability between the calculated wavevectors could be missed, as could a weak one to a uniform strain.", "The Debye temperature is that of a Debye spectrum with the same mean frequency, and can lie far from the usual one, which rests on the sound waves.", "The dispersion's lines are in the reciprocal axes of the conventional cell, and run from Γ up to the wave that doubles the primitive cell. A point with * is interpolated, which is least sure for the lowest branches, and can make a real mode imaginary. At ζ = 0 the longitudinal modes have their shift for that direction. The moments make some equivalent directions unlike. Each line is only one of those, and its indices don't say which.", "Wavevectors q are in the reciprocal axes of the conventional cell.", "The remaining notes are on the crystal's structure and ground state.", "In our tests on five chlorides and bromides, the gap in r²SCAN with a U was up to 1.5 eV too narrow. We have tested no fluoride, whose gap may be several eV too narrow.", "r²SCAN+U can choose the wrong magnetic order, or give one to a crystal that really has none."], "structure": {"cell": {"a": 6.208, "c": 30}, "sites": [["Cs", "6c", 0, 0, 0.1298], ["Cs", "6c", 0, 0, 0.2859], ["Cd", "3a", 0, 0, 0], ["Ni", "3b", 0, 0, 0.5], ["Ni", "6c", 0, 0, 0.4102], ["F", "18h", 0.1414, 0.8586, 0.4562], ["F", "18h", 0.1591, 0.8409, 0.6251]], "relaxed_in": "r²SCAN+U (U = 2.4 eV on Ni)", "starting_structure": "a measured one from the Crystallography Open Database"}, "values": {"has_imaginary_modes": false, "highest_frequency_cm-1": 485, "optical_frequencies_at_gamma_cm-1": [62, 62, 62, 62, 64, 67, 74, 78, 78, 82, 98, 98, 109, 109, 112, 112, 114, 143, 145, 149, 149, 152, 152, 158, 172, 176, 176, 180, 201, 204, 204, 209, 209, 229, 242, 242, 256, 256, 259, 259, 271, 279, 279, 328, 328, 343, 353, 353, 378, 378, 389, 392, 392, 435, 435, 459, 485], "frequencies_at_zone_boundary_cm-1": {"q = (0, 0, 3/2)": [32, 32, 38, 38, 59, 60, 65, 74, 74, 74, 74, 74, 97, 97, 103, 107, 107, 110, 112, 112, 121, 130, 147, 147, 161, 161, 168, 176, 182, 182, 190, 190, 201, 202, 210, 210, 235, 249, 249, 257, 257, 259, 259, 273, 273, 278, 336, 336, 345, 345, 383, 383, 388, 388, 390, 403, 432, 453, 466, 484], "q = (0, 1/2, 1)": [53, 55, 56, 61, 63, 64, 67, 70, 72, 77, 79, 80, 90, 91, 97, 112, 113, 122, 129, 130, 139, 140, 142, 145, 145, 156, 165, 179, 180, 182, 184, 186, 193, 205, 214, 229, 233, 243, 251, 256, 259, 267, 278, 279, 280, 296, 328, 340, 352, 353, 359, 374, 377, 392, 410, 418, 430, 443, 454, 468], "q = (1/2, 0, 1/2)": [53, 55, 57, 59, 59, 66, 68, 72, 74, 77, 81, 84, 85, 97, 100, 109, 110, 116, 120, 125, 133, 144, 146, 154, 158, 161, 165, 170, 171, 175, 188, 191, 199, 203, 211, 232, 236, 250, 252, 258, 259, 268, 269, 274, 279, 296, 329, 335, 345, 351, 364, 381, 383, 388, 405, 427, 428, 434, 456, 472]}, "dispersion_cm-1": {"(ζ, 0, 0)": {"ζ = 0": [0, 0, 0, 62, 62, 62, 62, 64, 67, 74, 78, 78, 82, 98, 105, 109, 109, 112, 114, 115, 143, 145, 149, 149, 152, 158, 161, 172, 176, 180, 191, 201, 204, 204, 209, 213, 229, 242, 242, 256, 256, 259, 269, 271, 279, 282, 328, 328, 343, 353, 353, 377, 378, 389, 392, 435, 435, 451, 459, 485], "ζ = 3/4*": [40, 41, 52, 53, 61, 67, 68, 70, 73, 75, 76, 77, 90, 92, 101, 108, 110, 115, 117, 123, 127, 138, 149, 149, 156, 160, 168, 176, 177, 181, 185, 192, 197, 206, 209, 220, 230, 248, 250, 258, 259, 266, 268, 273, 275, 288, 335, 340, 345, 346, 366, 370, 383, 388, 404, 425, 431, 444, 455, 478], "ζ = 3/2": [53, 55, 56, 61, 63, 64, 67, 70, 72, 77, 79, 80, 90, 91, 97, 112, 113, 122, 129, 130, 139, 140, 142, 145, 145, 156, 165, 179, 180, 182, 184, 186, 193, 205, 214, 229, 233, 243, 251, 256, 259, 267, 278, 279, 280, 296, 328, 340, 352, 353, 359, 374, 377, 392, 410, 418, 430, 443, 454, 468]}, "(ζ, ζ, 0)": {"ζ = 0": [0, 0, 0, 62, 62, 62, 62, 64, 67, 74, 78, 78, 82, 98, 105, 109, 109, 112, 114, 115, 143, 145, 149, 149, 152, 158, 161, 172, 176, 180, 191, 201, 204, 204, 209, 213, 229, 242, 242, 256, 256, 259, 269, 271, 279, 282, 328, 328, 343, 353, 353, 377, 378, 389, 392, 435, 435, 451, 459, 485], "ζ = 1/3*": [54, 56, 61, 63, 64, 66, 68, 71, 71, 76, 81, 82, 85, 92, 107, 111, 111, 118, 127, 130, 134, 134, 144, 144, 158, 159, 163, 174, 180, 182, 183, 189, 200, 203, 211, 227, 235, 249, 250, 262, 263, 267, 270, 273, 290, 290, 331, 340, 340, 355, 364, 366, 378, 404, 406, 423, 429, 445, 451, 462], "ζ = 1/2": [53, 55, 56, 61, 63, 64, 67, 70, 72, 77, 79, 80, 90, 91, 97, 112, 113, 122, 129, 130, 139, 140, 142, 145, 145, 156, 165, 179, 180, 182, 184, 186, 193, 205, 214, 229, 233, 243, 251, 256, 259, 267, 278, 279, 280, 296, 328, 340, 352, 353, 359, 374, 377, 392, 410, 418, 430, 443, 454, 468]}, "(0, 0, ζ)": {"ζ = 0": [0, 0, 0, 62, 62, 62, 62, 64, 70, 74, 78, 78, 92, 98, 98, 109, 109, 112, 112, 114, 143, 149, 149, 151, 152, 152, 158, 172, 176, 176, 180, 204, 204, 209, 209, 223, 229, 242, 242, 256, 256, 259, 259, 274, 279, 279, 328, 328, 353, 353, 377, 377, 389, 392, 392, 403, 435, 452, 463, 485], "ζ = 3/4*": [18, 18, 36, 51, 51, 63, 69, 70, 70, 74, 77, 77, 94, 98, 98, 109, 109, 111, 111, 117, 132, 137, 148, 148, 157, 157, 163, 177, 177, 178, 186, 198, 198, 209, 209, 214, 233, 246, 246, 257, 257, 259, 259, 276, 276, 276, 331, 331, 350, 350, 380, 380, 390, 391, 391, 403, 433, 453, 465, 485], "ζ = 3/2": [32, 32, 38, 38, 59, 60, 65, 74, 74, 74, 74, 74, 97, 97, 103, 107, 107, 110, 112, 112, 121, 130, 147, 147, 161, 161, 168, 176, 182, 182, 190, 190, 201, 202, 210, 210, 235, 249, 249, 257, 257, 259, 259, 273, 273, 278, 336, 336, 345, 345, 383, 383, 388, 388, 390, 403, 432, 453, 466, 484]}}, "density_of_states": {"bin_width_cm-1": 25, "percent_of_modes": [0, 2, 13, 9, 8, 7, 7, 8, 5, 4, 9, 4, 0, 5, 4, 4, 2, 4, 3, 1]}, "mean_frequency_cm-1": 209, "mean_frequency_by_element_cm-1": {"Cs": 72, "Cd": 138, "Ni": 231, "F": 256}, "debye_temperature_of_the_mean_frequency_K": 402, "widest_gap_cm-1": 31, "branch_groups": [{"branches": 46, "range_cm-1": [0, 296], "kinetic_energy_percent": {"F": 53, "Cs": 26, "Ni": 14}}, {"branches": 14, "range_cm-1": [327, 485], "kinetic_energy_percent": {"F": 83, "Ni": 17}}], "zero_point_energy_meV_per_atom": 38.9, "vibrational_free_energy_meV_per_atom": {"50 K": 38, "100 K": 35, "200 K": 17, "298 K": -10, "600 K": -135, "1000 K": -360}, "vibrational_entropy_J_per_K_mol_atoms": {"50 K": 3.7, "100 K": 10.6, "200 K": 22.4, "298 K": 31.0, "600 K": 47.4, "1000 K": 59.9}, "isochoric_heat_capacity_J_per_K_mol_atoms": {"50 K": 6.7, "100 K": 13.5, "200 K": 20.1, "298 K": 22.4, "600 K": 24.3, "1000 K": 24.7}, "isochoric_specific_heat_at_298_K_J_per_g_K": 0.428, "mean_on_site_force_constant_N_per_m": {"Cs": 45, "Cd": 155, "Ni": 229, "F": 87}, "rms_displacement_along_one_axis_at_298_K_Å": {"Cs": 0.117, "Cd": 0.084, "Ni": 0.088, "F": 0.118}, "rms_displacement_along_one_axis_at_0_K_Å": {"Cs": 0.044, "Cd": 0.037, "Ni": 0.042, "F": 0.066}, "rms_displacement_by_axis_at_298_K_Å": {"Cs": {"c": 0.125, "perpendicular to c": 0.113}, "Cd": {"c": 0.085, "perpendicular to c": 0.084}, "Ni": {"c": 0.081, "perpendicular to c": 0.091}, "F": {"c": 0.116, "perpendicular to c": 0.119}}}, "ground_state": {"method": "r²SCAN+U", "program": "dft", "energy_above_hull_meV_per_atom": 0, "magnetic_order": "antiferromagnetic"}, "notes_on_the_results": {"notes": ["The optical frequencies at Γ are without the shift of the longitudinal modes, which takes none above the highest.", "The zone's boundary is listed only where a wave doubles the cell. The softest mode there has 48% of its kinetic energy on Cs, 23% on F, 17% on Cd and 12% on Ni, and moves the atoms mostly perpendicular to c.", "The forces are those of its calculated antiferromagnetic order at 0 K."]}, "run_times": {"this_property": ["r²SCAN+U single point, 160 runs (spin-polarised): from 21 s (40 atoms, 16 k-points) to 1.9 min (80 atoms, 8 k-points) on 16 vCPUs (AMD EPYC), summing to 2.6 h.", "PBEsol+U single point, 2 runs (40 atoms, spin-polarised): 15 s (18 k-points) and 24 s (54 k-points) on 16 vCPUs (AMD EPYC).", "PBEsol+U relaxation (40 atoms, 18 k-points, spin-polarised, 6 steps): 15 s on 16 vCPUs (AMD EPYC).", "PBEsol+U single point with band energies, 2 runs (40 atoms, 54 k-points, spin-polarised): 33 s (bands at 10 k-points) and 45 s (bands at 46 k-points) on 16 vCPUs (AMD EPYC).", "PBEsol+U DFPT permittivity and Born charges with their ground state (40 atoms, 18 k-points, further k-points of its own for the field's response, spin-polarised): 2.7 min on 16 vCPUs (AMD EPYC).", "phonopy, phonon spectrum and thermal properties from given force constants (20 atoms): 11 s on 4 vCPUs (AMD EPYC).", "phonopy, phonon density of states from given force constants (20 atoms): 6 s on 4 vCPUs (AMD EPYC).", "phonopy, phonon dispersion from given force constants (20 atoms): 2 s on 4 vCPUs (AMD EPYC).", "Together these used 44 vCPU-hours."]}}